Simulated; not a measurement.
{"formula": "(VO)2(SeO3)2·5H2O", "space_group": "C2/c", "property": "magnetic ground state among collinear orders", "method": {"name": "r²SCAN+U+rVV10 (U = 1 eV on V)", "program": "dft", "known_error": "On oxides and halides with a U in our tests, it told rightly whether a magnet has a net moment or is an antiferromagnet in 158 of 184, missed measured ordered moments by 0.3 μB on average, and gave an order to 10 of 11 that really have none. Its competing phases and elements may have used any of our builds. Put on one zero, their energies agreed within 0.13 meV per atom in nine of ten, but about one magnetic run in fifty ended in another state."}, "notes": ["The moments are spins alone, and a site's is that within a sphere whose radius is about 0.4 of its atom's shortest bond.", "A label such as O3 counts that element's sites, in the structure's order.", "A U can give moments to a compound with one d electron that really has none, as it does the metal SrVO₃, and VO₂, whose ions really pair."], "caution": "Some of these results are doubtful; see the notes after them.", "structure": {"cell": {"a": 18.486, "b": 6.236, "c": 10.374, "beta": 115.77}, "sites": [["V", "8f", 0.1359, 0.1972, 0.1031], ["H", "8f", 0.0157, 0.3369, 0.8765], ["H", "8f", 0.0285, 0.1891, 0.5536], ["H", "8f", 0.0453, 0.3926, 0.2631], ["H", "8f", 0.1357, 0.0177, 0.8495], ["H", "8f", 0.1882, 0.2261, 0.8767], ["Se", "8f", 0.2004, 0.2912, 0.6093], ["O", "4e", 0, 0.4862, 0.25], ["O", "8f", 0.0232, 0.2138, 0.9423], ["O", "8f", 0.1177, 0.232, 0.2413], ["O", "8f", 0.1239, 0.1205, 0.5924], ["O", "8f", 0.1435, 0.4895, 0.0422], ["O", "8f", 0.1652, 0.1253, 0.9214], ["O", "8f", 0.2442, 0.342, 0.7907]], "relaxed_in": "r²SCAN+U+rVV10 (U = 1 eV on V)", "starting_structure": "a measured one from the Crystallography Open Database"}, "values": {"magnetic_order": "antiferromagnetic", "kind_of_order_is_decided_in_this_method": true, "net_moment_μB_per_formula_unit": 0.0, "site_moments_μB": {"V": [0.72, -0.72], "O3": [0.11, -0.11]}, "list_of_orders": [{"order": "spins opposed in all of the V–V pairs at 5.06 Å, none at 5.15 Å and all at 5.53 Å", "energy_meV_per_magnetic_atom": -0.9}, {"order": "the ground state's order (spins opposed in all of the V–V pairs at 5.06 Å, none at 5.15 Å and none at 5.53 Å)", "energy_meV_per_magnetic_atom": -0.9}, {"order": "spins opposed in all of the V–V pairs at 5.06 Å, all at 5.15 Å and all at 5.53 Å", "energy_meV_per_magnetic_atom": -0.8}, {"order": "spins opposed in all of the V–V pairs at 5.06 Å, all at 5.15 Å and none at 5.53 Å", "energy_meV_per_magnetic_atom": -0.7}, {"order": "parallel spins", "energy_meV_per_magnetic_atom": 0}]}, "ground_state": {"method": "r²SCAN+U+rVV10", "program": "dft", "energy_above_hull_meV_per_atom": 0}, "notes_on_the_results": {"notes": ["By their coarse meshes of k-points, the list's energies can be several meV off.", "The lowest orders that were compared lie within 1 meV per magnetic atom of each other, so in this method the crystal would order only below about 10 K, if at all, unless other pairs of spins couple more strongly.", "Spins are opposed in all of the V–V pairs at 5.06 Å and in none at 5.15 Å. The spins form (001) layers 1.9 to 2.7 Å apart, two up and two down.", "This is the lowest state found from 11 collinear starts. The list's distances and energies, per V, are from rougher runs with fewer k-points, on the structure relaxed from parallel spins. With the full k-points, and relaxed only where that promised a gain, this state lies 0.9 meV per V below parallel spins. Relaxing this order promised next to no gain, so its structure is the one to which the parallel start relaxed. The order that is lowest in the list has no final run to set against this one, so the pattern of the opposed spins is in doubt. The list leaves out further states, from −0.4 up.", "The electrons with a U may settle in several states, and this is the lowest that a search found in this cell."]}}